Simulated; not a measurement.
{"material": "amorphous SiO₂/largely crystalline HfO₂ with an oxide layer of 75% Ba and 25% B", "family": "dipole layers between amorphous silica and largely crystalline hafnia", "design": {"dopant": "B", "codopant": "Ba", "share": 75}, "added_cations_1e14_per_cm2": {"B": 1.81, "Ba": 5.44}, "method": "Learned potentials made this structure. NEP89 quenched the two films, and PET-MAD relaxed them, and then, with every mass set to 25 u, melted the middle of the stack at 5000 K, held it at 3200 K for 4.5 ps, cooled it to 1400 K in 9 ps and then to 100 K, and relaxed it. r²SCAN at 500 eV (PAW, Γ point, dipole correction) then relaxed it for up to 12 steps, towards 0.12 eV/Å. Atoms tagged 0 stayed where the potentials put them, and those tagged 2 moved as one body. The undoped stacks' and crystalline oxides' values were calculated beforehand in the DFT code, with the same PAW files. A threshold shift is the vacuum step of a blank, which is the same stack with a layer of HfO₂, less this stack's.", "check_against_measurements": "This method missed its check: for six elements, differences between mean shifts were 0.32 V off, where 0.25 was allowed and predicting no change gives 0.44. That supports a large change's direction, and not its size. The other quantities are unchecked. No measured shift was compared for B. No measured shift was compared for Ba.", "limits": "There is no silicon channel, gate metal or fixed charge, and the layer was put at the interface by hand. The potentials have no explicit long-range electrostatics. PET-MAD's energies favour large dipoles more than r²SCAN's do, so it probably exaggerates differences between layers. The slab's free faces can set its gap. The melt's height is fixed by an assumed volume for each oxide, which the added thickness mostly repeats.", "note": "This is one small glass. Its step scatters from glass to glass by 0.6 to 1.2 V, depending on the layer, so only the mean of many is a prediction. A state's shares are as the DFT code divides it among the atoms, and another division would give other shares.", "zero_of_the_shifts": "The blank only adds HfO₂ to HfO₂, which should shift nothing, yet its vacuum step lies 0.26 ± 0.05 V from that of the stack with no layer, for an unknown cause. So the zero of these shifts is unsure by about that much, and those from the blank were mostly more negative than the measured ones.", "threshold_shift_of_all_cells_V": {"mean": -1.201, "standard_error": 0.093, "cells": 127, "mean_from_the_stack_with_no_layer": -0.94}, "r2SCAN": {"vacuum_step_hafnia_less_silica_eV": 1.011, "slab_gap_eV": 2.984, "highest_filled_state_shares": {"Si": 0.0, "O": 0.94, "Hf": 0.06, "Ba": 0.0, "B": 0.0}, "lowest_empty_state_shares": {"Si": 0.29, "O": 0.69, "Hf": 0.0, "Ba": 0.01, "B": 0.0}, "threshold_shift_V": -2.172, "largest_force_left_eV_per_angstrom": 0.355, "dopants": {"B": {"effective_coordination_number": 2.98, "oxygen_bond_angstrom": 1.384, "share_of_its_oxygens_on_Si": 0.0, "share_of_its_oxygens_on_Hf": 1.0}, "Ba": {"effective_coordination_number": 6.11, "oxygen_bond_angstrom": 2.725, "share_of_its_oxygens_on_Si": 0.18, "share_of_its_oxygens_on_Hf": 0.85}}, "Si_O_Si_bridges": 46, "oxygens_on_one_Si": 4, "O_O_bonds": 0}, "structure_from_the_learned_potentials": {"cell_angstrom": [10.5, 10.5, 30.0], "elements": "Si Si O O Si O Si O Si Si O O O O O O Si O O Si O O Si O O O O O Si O O O O Si O O Si Si O O Si O Si Si O O Si Si O O O O O O Si O O O O O O O Si O O Si O Si Si O O Si O O O O O O Hf O Hf O O O Hf O O O O O O O Hf O O Hf O O O Hf O Hf Hf Hf Hf O Hf O Hf Hf O Hf O O O O O Hf O O Hf Hf O O Hf Hf O O O O O O O O O Hf Hf O O O Hf O Hf Hf O O O Ba O B B Ba O O O Ba O O Ba Ba Ba", "tags": "01010000111000011101111001001111111001100001110001010110001110011110111022211112211121111122122211112122122121122121211221212111121112221121111211111111111111111", "positions_angstrom": [[4.026, 0.804, 6.259], [8.715, 4.219, 13.384], [7.85, 9.579, 5.413], [7.962, 6.351, 10.138], [6.425, 9.243, 6.171], [7.815, 1.216, 8.627], [9.622, 6.257, 6.088], [5.628, 2.714, 8.907], [4.754, 8.242, 11.715], [2.861, 2.522, 10.699], [1.711, 5.606, 11.624], [0.784, 2.546, 5.568], [5.471, 4.987, 5.62], [0.204, 5.222, 5.388], [9.85, 6.064, 7.707], [3.641, 7.4, 10.786], [7.088, 2.374, 9.438], [1.934, 10.03, 9.754], [6.724, 6.075, 7.68], [7.15, 5.392, 9.123], [0.056, 4.446, 9.923], [3.674, 3.895, 10.368], [0.721, 4.308, 11.405], [9.876, 7.841, 5.742], [8.093, 5.905, 5.579], [5.212, 9.741, 11.152], [2.8, 4.302, 5.508], [1.184, 4.244, 7.581], [7.635, 6.782, 11.696], [8.103, 0.112, 12.543], [1.628, 6.348, 9.124], [2.272, 2.034, 9.304], [9.183, 4.56, 14.832], [4.738, 4.044, 9.158], [5.688, 5.171, 9.819], [3.598, 0.368, 7.793], [8.024, 10.09, 8.537], [2.103, 6.853, 10.593], [6.076, 7.257, 11.769], [4.524, 2.376, 6.103], [1.084, 0.961, 5.872], [5.212, 10.276, 5.787], [9.383, 9.387, 5.983], [8.745, 9.573, 11.497], [10.02, 4.17, 12.419], [6.619, 1.672, 10.852], [1.238, 4.073, 5.969], [2.177, 0.593, 8.582], [4.113, 4.438, 7.76], [7.858, 2.785, 13.266], [6.049, 7.687, 5.772], [4.204, 8.426, 13.199], [2.629, 0.649, 5.391], [8.02, 9.531, 10.042], [7.408, 1.199, 13.538], [6.734, 9.429, 7.773], [9.28, 9.691, 7.588], [1.032, 0.646, 7.459], [7.82, 3.85, 9.247], [1.655, 2.988, 11.655], [1.133, 8.02, 11.133], [10.432, 10.447, 5.29], [4.257, 4.004, 6.203], [7.522, 0.706, 15.051], [7.763, 5.433, 12.65], [1.28, 9.671, 11.221], [10.22, 10.12, 11.208], [0.467, 5.274, 8.601], [5.401, 0.807, 11.558], [8.63, 8.024, 12.06], [2.026, 10.093, 12.528], [6.55, 6.152, 6.086], [5.402, 9.822, 23.898], [7.868, 8.403, 22.555], [2.853, 9.946, 24.011], [3.133, 7.446, 16.326], [4.297, 2.367, 19.413], [0.144, 1.239, 22.038], [3.669, 4.852, 15.87], [10.376, 9.973, 24.054], [9.704, 1.399, 23.701], [4.869, 9.543, 15.866], [0.111, 8.279, 22.024], [1.668, 8.492, 17.975], [9.471, 4.736, 23.568], [8.418, 6.424, 16.828], [6.817, 9.953, 20.292], [3.978, 3.271, 14.854], [6.815, 2.521, 20.033], [0.151, 4.804, 21.928], [2.964, 6.603, 23.939], [7.892, 4.551, 22.384], [2.583, 1.192, 19.564], [0.468, 3.062, 23.848], [8.337, 6.428, 24.029], [6.624, 10.007, 22.328], [6.656, 0.773, 17.55], [5.789, 1.086, 13.122], [5.33, 4.907, 21.747], [6.814, 5.045, 16.996], [5.432, 1.347, 22.092], [2.661, 8.39, 19.744], [4.107, 8.285, 23.45], [1.797, 3.058, 22.322], [0.248, 10.44, 17.048], [2.62, 8.312, 22.035], [1.509, 10.009, 22.405], [1.706, 9.314, 15.802], [4.159, 1.099, 23.702], [10.288, 5.018, 16.621], [1.487, 6.905, 20.311], [9.529, 8.078, 23.606], [0.277, 6.488, 23.91], [5.248, 8.406, 21.778], [2.698, 4.85, 22.094], [1.609, 2.792, 20.273], [5.685, 1.789, 24.71], [5.618, 4.079, 19.787], [3.56, 5.975, 14.178], [8.555, 3.008, 24.41], [6.833, 6.377, 22.512], [8.404, 1.836, 16.689], [7.943, 0.918, 22.98], [9.301, 0.696, 18.166], [4.227, 4.986, 23.604], [4.826, 7.69, 14.992], [1.758, 4.679, 16.428], [4.162, 10.074, 19.464], [4.162, 7.128, 19.457], [3.384, 3.063, 23.773], [1.591, 10.059, 20.337], [7.123, 6.894, 20.569], [7.197, 4.848, 18.957], [5.456, 6.815, 23.886], [2.637, 1.194, 22.181], [1.591, 6.513, 22.341], [6.832, 9.476, 16.326], [10.105, 1.125, 15.707], [5.916, 4.342, 24.39], [1.82, 0.99, 17.798], [5.834, 0.929, 19.322], [5.553, 5.861, 15.654], [5.846, 8.132, 19.734], [6.745, 2.856, 23.47], [7.015, 3.303, 16.271], [6.762, 8.132, 14.88], [3.957, 1.566, 11.4], [9.37, 3.331, 19.911], [6.555, 8.322, 17.922], [9.236, 7.454, 16.336], [2.22, 8.391, 16.691], [3.217, 0.764, 14.734], [10.384, 6.986, 15.764], [10.459, 5.492, 18.513], [9.424, 3.381, 17.353], [5.103, 4.376, 12.917], [9.081, 8.792, 16.66], [4.828, 4.619, 17.854], [1.451, 7.517, 13.869], [2.352, 4.938, 19.056], [9.455, 7.573, 19.45]]}, "structure_after_r2SCAN": {"cell_angstrom": [10.5, 10.5, 30.0], "elements": "Si Si O O Si O Si O Si Si O O O O O O Si O O Si O O Si O O O O O Si O O O O Si O O Si Si O O Si O Si Si O O Si Si O O O O O O Si O O O O O O O Si O O Si O Si Si O O Si O O O O O O Hf O Hf O O O Hf O O O O O O O Hf O O Hf O O O Hf O Hf Hf Hf Hf O Hf O Hf Hf O Hf O O O O O Hf O O Hf Hf O O Hf Hf O O O O O O O O O Hf Hf O O O Hf O Hf Hf O O O Ba O B B Ba O O O Ba O O Ba Ba Ba", "tags": "01010000111000011101111001001111111001100001110001010110001110011110111022211112211121111122122211112122122121122121211221212111121112221121111211111111111111111", "positions_angstrom": [[4.026, 0.804, 6.259], [8.678, 4.26, 13.355], [7.85, 9.579, 5.413], [7.928, 6.39, 10.129], [6.425, 9.243, 6.171], [7.815, 1.216, 8.627], [9.622, 6.257, 6.088], [5.628, 2.714, 8.907], [4.686, 8.256, 11.738], [2.834, 2.559, 10.68], [1.645, 5.636, 11.647], [0.784, 2.546, 5.568], [5.471, 4.987, 5.62], [0.204, 5.222, 5.388], [9.85, 6.064, 7.707], [3.599, 7.433, 10.766], [7.082, 2.371, 9.447], [1.879, 10.019, 9.728], [6.724, 6.075, 7.68], [7.133, 5.396, 9.135], [0.048, 4.442, 9.915], [3.608, 3.93, 10.311], [0.693, 4.322, 11.412], [9.876, 7.841, 5.742], [8.093, 5.905, 5.579], [5.158, 9.761, 11.185], [2.8, 4.302, 5.508], [1.184, 4.244, 7.581], [7.566, 6.807, 11.683], [8.047, 0.12, 12.604], [1.588, 6.373, 9.146], [2.243, 2.034, 9.294], [9.1, 4.73, 14.784], [4.734, 4.048, 9.17], [5.675, 5.181, 9.812], [3.598, 0.368, 7.793], [8.024, 10.09, 8.537], [2.064, 6.875, 10.627], [6.024, 7.3, 11.77], [4.524, 2.376, 6.103], [1.084, 0.961, 5.872], [5.212, 10.276, 5.787], [9.383, 9.387, 5.983], [8.686, 9.598, 11.522], [9.978, 4.157, 12.406], [6.612, 1.636, 10.837], [1.238, 4.073, 5.969], [2.177, 0.593, 8.582], [4.113, 4.438, 7.76], [7.836, 2.812, 13.277], [6.049, 7.687, 5.772], [4.078, 8.418, 13.193], [2.629, 0.649, 5.391], [7.992, 9.551, 10.049], [7.323, 1.243, 13.543], [6.734, 9.429, 7.773], [9.28, 9.691, 7.588], [1.032, 0.646, 7.459], [7.809, 3.856, 9.256], [1.622, 2.999, 11.641], [1.107, 8.052, 11.178], [10.432, 10.447, 5.29], [4.257, 4.004, 6.203], [7.266, 0.842, 15.084], [7.722, 5.451, 12.61], [1.236, 9.701, 11.213], [10.165, 10.131, 11.231], [0.467, 5.274, 8.601], [5.351, 0.837, 11.547], [8.565, 8.046, 12.076], [1.976, 10.208, 12.489], [6.55, 6.152, 6.086], [4.635, 10.244, 23.983], [7.101, 8.825, 22.64], [2.086, 10.368, 24.096], [2.607, 7.948, 16.285], [3.739, 2.779, 19.513], [-0.622, 1.69, 22.106], [3.29, 5.023, 16.081], [9.608, 10.396, 24.139], [8.937, 1.821, 23.786], [4.508, 9.815, 15.877], [-0.654, 8.67, 22.098], [1.118, 8.974, 17.959], [8.704, 5.159, 23.653], [8.004, 6.707, 16.88], [6.109, 10.384, 20.37], [3.55, 3.425, 15.1], [6.265, 2.828, 20.106], [-0.618, 5.23, 21.997], [2.197, 7.026, 24.024], [7.125, 4.973, 22.469], [2.032, 1.613, 19.735], [-0.299, 3.484, 23.932], [7.57, 6.851, 24.114], [5.857, 10.43, 22.413], [6.16, 1.162, 17.533], [5.718, 1.177, 13.096], [4.59, 5.268, 21.826], [6.533, 5.203, 17.098], [4.665, 1.769, 22.177], [1.919, 8.817, 19.817], [3.34, 8.708, 23.534], [1.03, 3.48, 22.407], [-0.218, 10.872, 17.159], [1.853, 8.735, 22.12], [0.742, 10.431, 22.49], [1.144, 9.771, 15.779], [3.392, 1.521, 23.787], [9.882, 5.328, 16.683], [0.785, 7.313, 20.351], [8.762, 8.5, 23.691], [-0.49, 6.911, 23.995], [4.476, 8.838, 21.839], [1.93, 5.273, 22.179], [1.001, 3.215, 20.356], [4.918, 2.212, 24.794], [5.183, 4.466, 19.926], [3.225, 6.157, 14.432], [7.788, 3.431, 24.495], [6.066, 6.8, 22.596], [7.881, 2.191, 16.633], [7.176, 1.341, 23.065], [8.782, 1.187, 18.179], [3.46, 5.408, 23.688], [4.464, 7.9, 15.118], [1.36, 5.006, 16.574], [3.537, 10.499, 19.521], [3.438, 7.608, 19.422], [2.616, 3.485, 23.857], [0.912, 10.506, 20.414], [6.268, 7.226, 20.634], [6.808, 5.196, 19.103], [4.689, 7.237, 23.97], [1.87, 1.617, 22.265], [0.824, 6.935, 22.425], [6.445, 9.746, 16.434], [9.666, 1.606, 15.803], [5.148, 4.764, 24.474], [1.289, 1.433, 17.946], [5.235, 1.324, 19.294], [5.199, 6.127, 15.882], [5.117, 8.581, 19.799], [5.977, 3.278, 23.555], [6.462, 3.627, 15.903], [6.406, 8.349, 15.045], [3.927, 1.591, 11.343], [8.847, 3.479, 19.921], [6.06, 8.695, 18.074], [8.822, 7.775, 16.442], [1.678, 8.862, 16.673], [2.879, 0.968, 14.739], [9.98, 7.288, 15.888], [10.017, 5.632, 18.587], [8.47, 3.961, 17.327], [5.193, 4.415, 13.555], [8.645, 9.093, 16.789], [4.487, 4.872, 17.984], [1.141, 7.616, 13.981], [1.905, 5.339, 19.247], [8.673, 7.535, 19.585]]}, "run_times": ["melt and quench of 2 cells with the learned potential PET-MAD, 64 runs (161 atoms): 2,412 to 5,776 s each on 4 vCPUs (AMD EPYC, Intel Xeon).", "r²SCAN relaxation, 127 runs (161 atoms): 145 to 1,361 s each on 16 vCPUs (AMD EPYC, Intel Xeon).", "HSE06 single point, 4 runs (161 atoms): 415 to 1,049 s each on 16 vCPUs (AMD EPYC, Intel Xeon)."]}